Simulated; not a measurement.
{"formula": "Cd2SnSiP4", "space_group": "I-4", "property": "point defect", "of": {"defect": "Sb on Sn's site"}, "method": {"name": "r²SCAN supercell at one k-point, searched from several starting structures in PBEsol, corrected for its size, and set against HSE06's band edges", "program": "VASP 6.6.1, with our DFT code for the band edges and the permittivity, and pydefect 0.10.1 for the correction", "known_error": "Twenty donors' levels were 0.15 eV from measured ones on average, but the seven deeper than 0.1 eV were 0.4 off and the worst 1.4; formation energies were 0.5 eV off for Schottky and Frenkel pairs, nearly all in halides, and a like calculation of neutral oxygen vacancies was 0.8 eV off."}, "notes": ["Charges from +1 to −1 were calculated, in a supercell of 48 atoms whose images lie 10.7 Å apart. There, at one mean-value k-point, away from Γ, VASP relaxed ten defect structures with PBEsol, and then, with r²SCAN, the best at each charge that the defect held. A relaxation stops, often at its first step in the second functional, once it is predicted to gain under 4 meV more in the first or 8 meV in the second, and that gain is counted. One that runs out of steps may have up to 50 meV left. The size correction (after Kumagai and Oba) uses a static permittivity of 12.7 to 13.0 by axis.", "Only the nearest neighbours are listed, so longer bonds may be left out.", "The remaining notes are on the crystal's structure and ground state.", "The gap in r²SCAN is typically 20 to 30% too narrow, by our tests."], "values": {"host_band_gap_eV": 1.95, "stable_charges": [1, 0, -1], "transition_levels": [{"charges": "+1/0", "above_valence_band_eV": 1.42, "below_conduction_band_eV": 0.54}, {"charges": "0/-1", "above_valence_band_eV": 1.72, "below_conduction_band_eV": 0.24}], "formation_energy_with_fermi_level_at_valence_band_top_eV": {"+1": 0.04, "0": 1.45, "-1": 3.17}, "formation_energy_with_fermi_level_in_mid_gap_eV": 1.01, "growth_for_these_energies": {"favours_the_defect": "most", "chemical_potentials_from_elements_at_0_K_eV": {"Sb": 0.0, "Sn": -0.1}, "in_equilibrium_with": ["elemental Sb", "solid CdSnP₂ from the Materials Project", "solid CdP₂ from the Materials Project"]}, "unpaired_electrons": {"+1": 0, "0": 1, "-1": 0}, "capture_of_a_carrier": {"charge_before": 0, "captures": "hole", "zero_phonon_line_eV": 1.42, "relaxation_energy_eV": 0.23, "mean_phonon_energy_meV": 35, "huang_rhys_factor": 6.5, "classical_barrier_to_nonradiative_capture_eV": 1.54, "emission_peak_if_radiative_eV": 1.19, "emission_width_at_300_K_eV": 0.28}}, "structure": {"cell": {"a": 5.81, "c": 11.054}, "sites": [["Cd", "2a", 0, 0, 0], ["Cd", "2c", 0, 0.5, 0.25], ["Sn", "2b", 0, 0, 0.5], ["Si", "2d", 0, 0.5, 0.75], ["P", "8g", 0.2231, 0.2709, 0.6338]], "relaxed_in": "r²SCAN", "starting_structure": "a calculated one, made by putting other elements into a structure from the Materials Project or the Crystallography Open Database and relaxing it with the learned potential PET-OMat"}, "ground_state": {"method": "r²SCAN", "program": "our DFT code", "energy_above_hull_meV_per_atom": 4, "magnetic_order": "none"}, "notes_on_the_results": {"notes": ["Aligned by the mean electrostatic potential, HSE06's valence-band top lies 0.27 eV below r²SCAN's, and its conduction-band bottom 0.11 eV above r²SCAN's, whose gap is 1.57 eV with the supercell's settings. These values leave out spin–orbit coupling, which hardly changes the ground state's gap. Unless it is said below, a deep level stays put while those edges move, so its depth changes by that edge's shift.", "At a charge of +1, it has 4 P at 2.52 Å, where Sn had 4 P at 2.52 Å. At a charge of 0, with one unpaired electron and 81% of the atoms' spin on four P and one Sb, it has 4 P at 2.58 to 2.61 Å, where Sn had 4 P at 2.52 Å. At a charge of −1, it has 4 P at 2.59 to 2.70 Å, where Sn had 4 P at 2.52 Å, and lies 0.4 Å off the site.", "These energies put the crystal 4 meV per atom above its competing phases of other formulas, which is within the functional's error, so it is taken as level with them, which narrows the chemical potentials' range or fixes them.", "At a charge of 0 the defect can capture a hole from the valence-band top, which frees 1.42 eV. The atoms then move, by 2.2 amu^½ Å in mass-weighted distance, and give 0.23 eV to phonons, so the emission peaks at 1.19 eV. Of that relaxation, 0.04 eV is the correction for the cell's size, mostly for the ions' polarisation beyond it. The motion and its forces are only those within the cell. By the forces that set off that motion, the phonons' mean energy is 35 meV, and so the Huang–Rhys factor is 6.5. That makes the band 0.21 eV wide at half its height in the cold, and 0.28 eV at 300 K. The two states' parabolas cross 1.5 eV up, which is the classical barrier to capture without light. Any error in HSE06's gap passes into these energies. Stiff modes rule the phonons' mean energy, so the Huang–Rhys factor is a lower bound. In our tests in GaN, this method's emission peaks were 0.15 to 0.9 eV too low."]}, "run_times": {"this_property": ["Our DFT code, r²SCAN single point (8 atoms, 4×4×4 k-mesh): 9 s on 4 vCPUs (AMD EPYC).", "Our DFT code, HSE06 single point with band energies (8 atoms, 4×4×4 k-mesh, bands at 2 k-points): 47 s on 16 vCPUs (AMD EPYC).", "Our DFT code, r²SCAN single point with band energies (8 atoms, 5×5×5 k-mesh, bands at 4 k-points): 9 s on 4 vCPUs (AMD EPYC).", "Our DFT code, r²SCAN DFPT Γ-point phonons, permittivity and Born charges with their ground state (8 atoms, 75 k-points, 7×7×7 k-mesh for the density and further k-points of its own for the field's response): 45 s on 16 vCPUs (AMD EPYC).", "pydefect, finite-size charge corrections, 12 runs: 2 to 3 s each on 4 vCPUs, summing to 34 s.", "Its runs, timed or not, include those on the perfect crystal, and any on an element, but not those behind its hull of competing phases."]}}